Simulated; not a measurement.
{"formula": "CaZrO3", "space_group": "Pnma", "property": "band gap's change with temperature", "method": {"name": "the non-adiabatic theory of Allen, Heine and Cardona, with r²SCAN's electrons and harmonic phonons from displaced atoms in a supercell, and a learned potential's thermal expansion", "program": "VASP 6.6.1, with our DFT code for the Born charges, the electronic permittivity and the expansion's effect on the gap; UPET 0.3.1 for the learned potentials; phonopy 4.13.0 to test the phonons; and our own scripts for the force constants, the longest polar waves, Fröhlich's estimate and the expansion", "known_error": "In our tests on tetrahedral group IV, III–V and II–VI semiconductors, 12 slopes near 300 K were typically 12% off measurement, mostly too gentle, and 15 zero-point shifts 40% off (most against the values in Miglio et al., arXiv:2011.12765), mostly too large in size, but other crystals may err far more: in LiH the method missed nearly all of the gap's measured fall from 0 to 300 K."}, "notes": ["Each shift, and each change of the cell, is from the static crystal, whose atoms are at rest. A band edge's shift is positive upward in energy. The edges' wave vectors are the ground state's, and a real or warm crystal may order its valleys otherwise. Excitons, spin–orbit coupling and the phonons' anharmonicity are left out.", "The thermal expansion is by the quasi-harmonic approximation to first order, in the learned potential PET-OMAD, on a structure that the potential relaxed and DFT didn't. Its strains are put on the cell that is given, and DFT gives their effect on the gap.", "Such potentials' expansions are typically 10 to 20% off measurement, and sometimes far more, and they often err on which axis expands more.", "The phonons were calculated in one supercell, of 80 atoms and with one wave vector for its electrons, and interpolated to a mesh of 14×10×14, with a correction for longer polar waves.", "A broadening of the levels by 20 meV leaves the polar phonons' part of the slope unsure by about 20%, and usually too steep.", "Fröhlich's binding, αħω, is what the field of the polar phonons alone would give a carrier at its band edge, and is only for comparison. Its mass is the square of the mean of √m over directions and over the edge's bands, a polar phonon's energy from the edge.", "The gap at 300 K is the ground state's gap plus the shift, so it has that gap's error.", "The remaining notes are on the crystal's structure and ground state.", "The gap in r²SCAN is typically 20 to 30% too narrow, by our tests."], "caution": "The crystal's structure or ground state is in some doubt; see the notes after the results.", "structure": {"cell": {"a": 5.771, "b": 8.013, "c": 5.579}, "sites": [["Ca", "4c", 0.0516, 0.25, 0.4862], ["Zr", "4a", 0, 0, 0], ["O", "4c", 0.4583, 0.25, 0.6078], ["O", "8d", 0.2002, 0.5573, 0.6975]], "relaxed_in": "r²SCAN", "starting_structure": "a measured one from the Crystallography Open Database"}, "values": {"slope_at_300_K_meV_per_K": -0.57, "zero_point_shift_meV": -503, "shift_at_300_K_meV": -584, "change_from_0_to_300_K_meV": -81, "band_gap_at_300_K_in_r²SCAN_eV": 4.0, "by_vibrations_at_a_fixed_lattice": {"slope_at_300_K_meV_per_K": -0.51, "zero_point_shift_meV": -489, "shift_at_300_K_meV": -560}, "by_thermal_expansion": {"slope_at_300_K_meV_per_K": -0.06, "zero_point_shift_meV": -15, "shift_at_300_K_meV": -24}, "valence_edge_at_a_fixed_lattice": {"at": "Γ", "slope_at_300_K_meV_per_K": 0.41, "zero_point_shift_meV": 284, "shift_at_300_K_meV": 348}, "conduction_edge_at_a_fixed_lattice": {"at": "Γ", "slope_at_300_K_meV_per_K": -0.1, "zero_point_shift_meV": -205, "shift_at_300_K_meV": -213}, "frohlich_coupling": {"hole": 3.7, "electron": 2.8}, "frohlich_binding_meV": {"hole": 275, "electron": 205}, "frohlich_mass_m_e": {"hole": 1.7, "electron": 0.94}, "mean_electronic_permittivity": 4.3, "mean_static_permittivity": 37.4, "mean_polar_phonon_meV": 73, "mean_phonon_meV": 40, "rms_displacement_along_one_axis_pm": {"O": {"0 K": 5.8, "300 K": 8.5}, "Ca": {"0 K": 4.9, "300 K": 8.6}, "Zr": {"0 K": 3.2, "300 K": 5.8}}, "volume_change_in_a_learned_potential_percent": {"0 K": 0.86, "300 K": 1.51}, "axes_change_at_300_K_in_a_learned_potential_percent": {"a": 0.43, "b": 0.72, "c": 0.35}}, "measured": ["Measured: static permittivity 30 (orthorhombic perovskite).", "Measured: static permittivity 28 (perovskite, ceramic)."], "ground_state": {"method": "r²SCAN", "program": "our DFT code", "energy_above_hull_meV_per_atom": 0, "band_gap_eV": 4.58, "magnetic_order": "none"}, "notes_on_the_results": {"notes": ["A second learned potential, PET-MAD, gives its own expansion, likewise of a structure that it relaxed, which moves the gap by −17 meV at 0 K and −30 meV at 300 K, with a slope of −0.072 meV/K.", "Halving that mesh moves the shifts at 0 and 300 K by 18 and 18 meV, and the slope by 0.04 meV/K.", "In VASP's runs for the vibrations, the gap between the wave vectors of the ground state's edges is 4.57 eV before any shift.", "The remaining notes are on the crystal's structure and ground state.", "Learned potentials relaxed some other structures of this formula and put them higher, and DFT didn't calculate them, so one may still be lower."]}, "run_times": {"this_property": ["Our DFT code, r²SCAN single point, 8 runs (20 atoms): from 9 s (36 k-points) to 22 s (150 k-points) on 4 vCPUs, summing to 2.5 min.", "Our DFT code, r²SCAN DFPT permittivity and Born charges with their ground state (20 atoms, 36 k-points, further k-points of its own for the field's response): 13 s on 16 vCPUs (AMD EPYC).", "The learned potential PET-OMAD, relaxation, and quasi-harmonic phonons in supercells (20-atom unit cell): 5.5 min on 4 vCPUs (AMD EPYC).", "Our DFT code, r²SCAN single point with band energies, 7 runs (20 atoms, 36 k-points, bands at 47 k-points): 7 to 10 s each on 16 vCPUs (AMD EPYC), summing to 61 s.", "Our DFT code, r²SCAN single point with band energies, 3 runs (20 atoms, 36 k-points, bands at 4 k-points): 11 to 12 s each on 4 vCPUs (AMD EPYC), summing to 34 s.", "The learned potential PET-MAD, relaxation, and quasi-harmonic phonons in supercells (20-atom unit cell): 6.5 min on 4 vCPUs (AMD EPYC)."]}}